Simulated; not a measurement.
{"material": "amorphous SiO₂/largely crystalline HfO₂ with an oxide layer of P, at 10.9×10¹⁴ cations/cm²", "family": "thinner and thicker dipole layers between amorphous silica and largely crystalline hafnia", "design": {"dopant": "P", "codopant": null, "share": 50, "cations": 12}, "added_cations_1e14_per_cm2": {"P": 10.88}, "method": "Learned potentials made this structure. NEP89 quenched the two films, and PET-MAD relaxed them, and then, with every mass set to 25 u, melted the middle of the stack at 5000 K, held it at 3200 K for 4.5 ps, cooled it to 1400 K in 9 ps and then to 100 K, and relaxed it. r²SCAN at 500 eV (PAW, Γ point, dipole correction) then relaxed it for up to 12 steps, towards 0.12 eV/Å. Atoms tagged 0 stayed where the potentials put them, and those tagged 2 moved as one body. The undoped stacks' and crystalline oxides' values were calculated beforehand in the DFT code, with the same PAW files. A threshold shift is the vacuum step of a blank, which is the same stack with a layer of HfO₂, less this stack's. In trials with P alone, at eight cations a cell, no chain of bonds joined the silica to the hafnia in 3 of 16 cells. The shift of such a cell is that of two separate faces with the oxide between them, and not of a bonded gate stack. The blank's layer has as many cations as this one. What HSE06 adds to the blank is taken from a blank with eight. No cell was tested for whether bonds still join the silica to the hafnia.", "check_against_measurements": "At this dose the method failed its check. With La, Al and Y, mean shifts from the blank were 0.37 V off, where predicting no shift gives 0.29, though the three came out in the measured order. From the stack with no layer, which wasn't the check's zero, they were 0.20 V off. The measured values were interpolated or scaled from other doses, and the other elements and quantities are unchecked at this one. No measured shift was compared for P.", "limits": "There is no silicon channel, gate metal or fixed charge, and the layer was put at the interface by hand. The potentials have no explicit long-range electrostatics. PET-MAD's energies favour large dipoles more than r²SCAN's do, so it probably exaggerates differences between layers. The slab's free faces can set its gap. The melt's height is fixed by an assumed volume for each oxide, which the added thickness mostly repeats.", "note": "This is one small glass. Its step scatters from glass to glass by 0.6 to 1.2 V, depending on the layer, so only the mean of many is a prediction. A state's shares are as the DFT code divides it among the atoms, and another division would give other shares.", "zero_of_the_shifts": "The blank only adds HfO₂ to HfO₂, which should shift nothing, yet its vacuum step lies 0.41 ± 0.05 V from that of the stack with no layer, for an unknown cause. So the zero of these shifts is unsure by about that much, and those from the blank were mostly more negative than the measured ones.", "threshold_shift_of_all_cells_V": {"mean": -1.039, "standard_error": 0.156, "cells": 119, "mean_from_the_stack_with_no_layer": -0.634}, "r2SCAN": {"vacuum_step_hafnia_less_silica_eV": -1.707, "slab_gap_eV": 4.302, "highest_filled_state_shares": {"O": 0.95, "Si": 0.0, "Hf": 0.03, "P": 0.01}, "lowest_empty_state_shares": {"O": 0.43, "Si": 0.0, "Hf": 0.57, "P": 0.0}, "threshold_shift_V": 0.61, "largest_force_left_eV_per_angstrom": 0.085, "dopants": {"P": {"effective_coordination_number": 3.88, "oxygen_bond_angstrom": 1.531, "share_of_its_oxygens_on_Si": 0.14, "share_of_its_oxygens_on_Hf": 0.7}}, "Si_O_Si_bridges": 44, "oxygens_on_one_Si": 8, "O_O_bonds": 0}, "structure_from_the_learned_potentials": {"cell_angstrom": [10.5, 10.5, 33.0], "elements": "O O Si O Si Si Si O O O O Si O O O O O O O Si O Si O Si O Si Si O O Si O Si O O O O O Si O O Si O Si Si O O Si O O O O Si Si O O O Si O Si O O O O O O O O Si O Si Si O O O O O Hf O O Hf Hf Hf O O Hf O O O O O Hf O O Hf Hf Hf Hf O O O O O Hf O Hf O O O Hf O O O O O O O Hf Hf Hf Hf Hf O Hf Hf O O O O O O Hf O O Hf O O O Hf O O Hf O O O O O O P O O O O O P O P P P P O O O O O P P P O O O P O O O O O P P O O O O O O O O", "tags": "101011100100100101101010100100100100001110111010000001001110011101100010112121111111211222211212121111211221211222221111112121111111211112211111111111111111111111111111111111111111111111", "positions_angstrom": [[3.659, 1.458, 10.262], [4.858, 1.587, 7.854], [4.953, 6.848, 9.735], [4.294, 5.002, 6.932], [1.119, 3.131, 11.789], [3.341, 1.335, 11.863], [2.292, 7.678, 15.052], [9.667, 4.363, 6.337], [8.791, 8.791, 8.48], [1.754, 1.696, 12.126], [9.619, 6.216, 8.0], [8.195, 3.984, 6.958], [4.026, 6.058, 10.824], [8.882, 0.385, 5.385], [7.023, 5.058, 6.601], [10.383, 2.965, 10.718], [2.601, 3.229, 6.121], [3.46, 10.244, 12.1], [7.842, 2.553, 10.783], [2.325, 1.642, 6.222], [1.264, 6.48, 14.666], [7.65, 1.052, 6.231], [2.866, 8.434, 13.775], [9.894, 7.629, 8.736], [5.411, 8.753, 12.825], [5.708, 5.776, 7.189], [1.197, 8.036, 6.461], [1.285, 6.149, 11.369], [0.794, 8.129, 8.058], [0.125, 5.529, 6.906], [5.859, 8.023, 10.381], [8.999, 10.402, 8.486], [2.305, 1.253, 7.825], [7.068, 1.405, 14.15], [0.942, 1.291, 5.479], [7.701, 0.554, 7.783], [5.988, 5.991, 8.777], [3.509, 1.893, 8.731], [6.704, 0.007, 11.127], [7.024, 5.465, 12.557], [2.748, 5.421, 11.581], [0.524, 9.231, 5.608], [6.395, 8.945, 11.574], [4.053, 9.473, 13.382], [0.794, 3.975, 13.209], [8.339, 3.732, 8.554], [1.726, 4.977, 14.153], [3.242, 3.494, 8.741], [4.696, 9.592, 7.297], [5.389, 7.23, 6.528], [7.774, 2.646, 6.178], [4.857, 0.524, 6.596], [4.173, 8.086, 7.205], [9.214, 5.1, 10.511], [3.883, 7.493, 8.699], [3.593, 0.827, 5.612], [8.946, 3.571, 10.096], [5.689, 1.074, 16.752], [10.171, 6.187, 11.239], [1.544, 5.079, 7.566], [6.196, 0.616, 5.698], [8.417, 1.534, 20.693], [2.373, 3.924, 11.107], [9.954, 7.502, 10.34], [0.556, 6.672, 5.84], [9.103, 0.417, 9.997], [3.01, 5.328, 13.197], [10.387, 0.167, 5.965], [2.803, 8.039, 6.344], [2.924, 4.26, 7.336], [8.032, 0.963, 11.073], [10.269, 0.291, 7.576], [5.161, 2.718, 23.932], [8.471, 1.092, 24.832], [6.12, 4.556, 25.791], [3.531, 2.442, 15.896], [1.845, 6.302, 26.768], [1.683, 7.767, 21.296], [3.628, 5.165, 22.825], [1.88, 6.202, 22.722], [5.682, 8.375, 19.737], [3.212, 3.51, 19.937], [1.981, 4.289, 15.613], [8.513, 7.863, 24.792], [9.53, 1.053, 26.546], [4.644, 2.96, 21.438], [6.164, 8.256, 21.639], [6.118, 1.055, 25.798], [8.316, 2.803, 26.892], [3.175, 8.054, 26.729], [7.008, 6.308, 25.173], [9.54, 6.06, 12.759], [4.842, 4.33, 19.278], [1.846, 9.799, 26.771], [4.122, 8.164, 24.972], [7.009, 2.804, 25.173], [8.567, 1.101, 22.69], [8.314, 6.298, 26.888], [0.776, 4.466, 23.096], [1.731, 10.458, 20.671], [9.436, 6.564, 22.143], [0.834, 7.912, 23.608], [9.532, 4.554, 26.533], [9.378, 2.387, 18.573], [5.094, 1.793, 14.792], [3.171, 1.052, 26.719], [0.094, 2.796, 25.829], [8.039, 0.323, 17.203], [7.009, 9.806, 25.176], [8.621, 4.814, 24.735], [2.534, 6.17, 24.861], [8.314, 9.8, 26.898], [0.093, 6.301, 25.832], [0.092, 9.799, 25.841], [6.118, 8.055, 25.8], [0.806, 4.549, 27.605], [3.973, 4.56, 24.821], [4.061, 1.014, 24.938], [5.145, 6.71, 22.328], [8.655, 4.809, 22.689], [6.485, 5.108, 18.596], [5.043, 6.405, 24.477], [9.531, 8.054, 26.541], [9.412, 8.3, 23.028], [3.173, 4.555, 26.717], [2.597, 9.874, 24.791], [7.797, 2.952, 23.253], [3.516, 7.924, 23.005], [4.419, 6.806, 20.474], [2.432, 3.382, 17.985], [2.614, 7.015, 19.623], [5.11, 9.809, 24.419], [0.805, 1.054, 27.615], [9.746, 1.394, 16.794], [6.253, 10.06, 18.739], [3.815, 9.403, 20.077], [2.835, 2.805, 24.96], [1.844, 2.801, 26.766], [0.804, 8.048, 27.613], [7.882, 9.743, 23.275], [1.799, 9.404, 22.515], [6.916, 5.82, 22.996], [9.833, 3.796, 21.313], [10.342, 9.98, 22.435], [2.414, 10.236, 18.151], [1.167, 8.114, 18.547], [1.079, 2.113, 16.367], [8.137, 5.815, 13.42], [6.282, 3.599, 15.259], [8.007, 7.217, 14.202], [5.252, 5.769, 17.035], [2.185, 5.316, 20.539], [4.461, 10.421, 14.6], [8.611, 8.466, 13.42], [10.053, 8.637, 13.383], [6.684, 0.662, 17.786], [8.321, 0.616, 13.976], [8.191, 2.476, 19.525], [7.658, 3.987, 15.725], [6.859, 6.892, 19.194], [8.812, 0.787, 12.512], [7.825, 9.614, 14.173], [0.064, 10.095, 17.414], [7.896, 8.4, 12.024], [4.024, 6.618, 17.17], [1.292, 9.257, 17.582], [2.286, 3.035, 16.519], [8.452, 4.834, 14.599], [3.652, 7.059, 15.731], [4.304, 2.097, 12.93], [2.884, 0.051, 19.684], [6.898, 1.964, 18.716], [4.257, 7.851, 18.084], [6.251, 1.123, 22.288], [9.53, 0.774, 14.838], [8.625, 2.856, 15.949], [4.988, 1.92, 22.455], [0.52, 3.228, 22.13], [2.798, 5.972, 17.818], [7.683, 4.845, 16.976], [3.496, 1.413, 19.575], [7.734, 3.899, 19.854], [10.454, 2.047, 22.926], [3.767, 1.021, 22.833], [1.732, 2.843, 21.327], [1.716, 8.755, 16.168]]}, "structure_after_r2SCAN": {"cell_angstrom": [10.5, 10.5, 33.0], "elements": "O O Si O Si Si Si O O O O Si O O O O O O O Si O Si O Si O Si Si O O Si O Si O O O O O Si O O Si O Si Si O O Si O O O O Si Si O O O Si O Si O O O O O O O O Si O Si Si O O O O O Hf O O Hf Hf Hf O O Hf O O O O O Hf O O Hf Hf Hf Hf O O O O O Hf O Hf O O O Hf O O O O O O O Hf Hf Hf Hf Hf O Hf Hf O O O O O O Hf O O Hf O O O Hf O O Hf O O O O O O P O O O O O P O P P P P O O O O O P P P O O O P O O O O O P P O O O O O O O O", "tags": "101011100100100101101010100100100100001110111010000001001110011101100010112121111111211222211212121111211221211222221111112121111111211112211111111111111111111111111111111111111111111111", "positions_angstrom": [[3.645, 1.454, 10.25], [4.858, 1.587, 7.854], [4.936, 6.824, 9.732], [4.294, 5.002, 6.932], [1.06, 3.106, 11.745], [3.278, 1.318, 11.829], [2.17, 7.679, 14.947], [9.667, 4.363, 6.337], [8.791, 8.791, 8.48], [1.694, 1.673, 12.083], [9.619, 6.216, 8.0], [8.195, 3.984, 6.958], [3.986, 6.027, 10.798], [8.882, 0.385, 5.385], [7.023, 5.058, 6.601], [10.337, 2.923, 10.671], [2.601, 3.229, 6.121], [3.4, 10.228, 12.039], [7.783, 2.555, 10.764], [2.325, 1.642, 6.222], [1.156, 6.468, 14.573], [7.65, 1.052, 6.231], [2.771, 8.409, 13.669], [9.894, 7.629, 8.736], [5.348, 8.754, 12.793], [5.708, 5.776, 7.189], [1.197, 8.036, 6.461], [1.242, 6.141, 11.368], [0.794, 8.129, 8.058], [0.125, 5.529, 6.906], [5.833, 8.005, 10.368], [8.999, 10.402, 8.486], [2.305, 1.253, 7.825], [6.954, 1.385, 14.11], [0.942, 1.291, 5.479], [7.701, 0.554, 7.783], [5.988, 5.991, 8.777], [3.509, 1.893, 8.731], [6.629, 0.008, 11.081], [6.935, 5.518, 12.433], [2.703, 5.396, 11.552], [0.524, 9.231, 5.608], [6.339, 8.949, 11.547], [3.969, 9.453, 13.325], [0.71, 3.957, 13.15], [8.339, 3.732, 8.554], [1.633, 4.964, 14.091], [3.242, 3.494, 8.741], [4.696, 9.592, 7.297], [5.389, 7.23, 6.528], [7.774, 2.646, 6.178], [4.857, 0.524, 6.596], [4.173, 8.086, 7.205], [9.192, 5.079, 10.512], [3.883, 7.493, 8.699], [3.593, 0.827, 5.612], [8.908, 3.557, 10.087], [5.55, 1.028, 16.69], [10.13, 6.183, 11.231], [1.544, 5.079, 7.566], [6.196, 0.616, 5.698], [8.266, 1.559, 20.58], [2.305, 3.909, 11.064], [9.926, 7.498, 10.338], [0.556, 6.672, 5.84], [9.066, 0.421, 9.996], [2.95, 5.282, 13.17], [10.387, 0.167, 5.965], [2.803, 8.039, 6.344], [2.924, 4.26, 7.336], [7.96, 0.962, 11.036], [10.269, 0.291, 7.576], [5.023, 2.772, 23.809], [8.325, 1.139, 24.709], [5.987, 4.602, 25.661], [3.413, 2.443, 15.837], [1.712, 6.348, 26.638], [1.544, 7.796, 21.172], [3.487, 5.185, 22.711], [1.742, 6.243, 22.604], [5.55, 8.384, 19.644], [3.086, 3.534, 19.847], [1.854, 4.282, 15.555], [8.386, 7.903, 24.657], [9.397, 1.1, 26.415], [4.537, 2.99, 21.319], [6.044, 8.253, 21.54], [5.986, 1.102, 25.668], [8.183, 2.85, 26.762], [3.042, 8.1, 26.599], [6.875, 6.354, 25.042], [9.458, 6.074, 12.733], [4.694, 4.415, 19.216], [1.712, 9.846, 26.641], [3.983, 8.202, 24.847], [6.876, 2.851, 25.043], [8.439, 1.138, 22.571], [8.181, 6.344, 26.758], [0.613, 4.513, 22.98], [1.607, 10.498, 20.54], [9.294, 6.601, 21.998], [0.684, 7.953, 23.482], [9.399, 4.6, 26.403], [9.254, 2.421, 18.484], [4.982, 1.771, 14.751], [3.038, 1.098, 26.589], [-0.039, 2.842, 25.699], [7.922, 0.328, 17.127], [6.876, 9.852, 25.046], [8.497, 4.868, 24.607], [2.402, 6.216, 24.735], [8.181, 9.846, 26.768], [-0.04, 6.347, 25.702], [-0.04, 9.846, 25.711], [5.985, 8.102, 25.67], [0.672, 4.595, 27.475], [3.844, 4.601, 24.701], [3.928, 1.052, 24.816], [5.003, 6.718, 22.215], [8.538, 4.845, 22.561], [6.346, 5.118, 18.47], [4.912, 6.446, 24.356], [9.398, 8.1, 26.411], [9.272, 8.334, 22.882], [3.04, 4.602, 26.587], [2.461, 9.919, 24.666], [7.674, 3.0, 23.137], [3.37, 7.948, 22.884], [4.253, 6.864, 20.382], [2.314, 3.403, 17.914], [2.466, 7.025, 19.508], [4.972, 9.849, 24.303], [0.672, 1.1, 27.484], [9.628, 1.408, 16.725], [6.165, 10.075, 18.697], [3.681, 9.418, 19.944], [2.697, 2.85, 24.842], [1.711, 2.847, 26.636], [0.671, 8.094, 27.483], [7.754, 9.787, 23.156], [1.657, 9.436, 22.379], [6.783, 5.827, 22.873], [9.716, 3.822, 21.176], [10.207, 10.013, 22.289], [2.291, 10.258, 18.023], [1.041, 8.135, 18.424], [0.97, 2.102, 16.323], [8.031, 5.823, 13.335], [6.153, 3.587, 15.199], [7.89, 7.2, 14.159], [5.111, 5.75, 16.915], [2.051, 5.342, 20.445], [4.34, 10.401, 14.552], [8.523, 8.463, 13.42], [9.965, 8.625, 13.436], [6.567, 0.66, 17.714], [8.213, 0.61, 13.937], [8.054, 2.507, 19.417], [7.535, 3.986, 15.635], [6.699, 6.882, 19.096], [8.71, 0.767, 12.482], [7.727, 9.606, 14.166], [-0.068, 10.1, 17.305], [7.846, 8.429, 12.009], [3.895, 6.615, 17.064], [1.17, 9.276, 17.46], [2.169, 3.034, 16.454], [8.309, 4.796, 14.477], [3.524, 7.06, 15.63], [4.22, 2.089, 12.898], [2.762, 0.075, 19.554], [6.768, 1.996, 18.599], [4.146, 7.846, 17.97], [6.129, 1.165, 22.212], [9.43, 0.783, 14.785], [8.503, 2.86, 15.873], [4.864, 1.958, 22.345], [0.387, 3.264, 22.017], [2.665, 5.976, 17.709], [7.574, 4.88, 16.86], [3.386, 1.432, 19.456], [7.592, 3.926, 19.748], [10.318, 2.09, 22.819], [3.642, 1.063, 22.707], [1.613, 2.872, 21.243], [1.598, 8.773, 16.049]]}, "run_times": ["melt and quench of 2 cells with the learned potential PET-MAD, 64 runs (186 atoms): 3,452 to 8,199 s each on 4 vCPUs (AMD EPYC, Intel Xeon).", "r²SCAN relaxation, 126 runs (186 atoms): 158 to 898 s each on 16 vCPUs (AMD EPYC, Intel Xeon).", "HSE06 single point, 4 runs (186 atoms): 742 to 1,096 s each on 16 vCPUs (AMD EPYC)."]}